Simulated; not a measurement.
{"formula": "NaCuScCl6", "space_group": "C2", "property": "magnetic ground state among collinear orders", "method": {"name": "r²SCAN+U (U = 3 eV on Cu)", "program": "dft", "known_error": "It can choose the wrong order, or give one to a crystal that really has none, and on three antiferromagnets of divalent Cu in our tests, r²SCAN with a U made the strongest coupling 1.3 to 1.9 times the measured one. Its competing phases and elements may have used any of our builds. Put on one zero, their energies agreed within 0.13 meV per atom in nine of ten, but about one magnetic run in fifty ended in another state."}, "notes": ["The moments are spins alone, and a site's is that within a sphere whose radius is about 0.4 of its atom's shortest bond.", "A label such as Cl1 counts that element's sites, in the structure's order.", "In our tests on five chlorides and bromides, the gap in r²SCAN with a U was up to 1.5 eV too narrow.", "With a U, an order of the d orbitals can distort a crystal far more than it really does."], "caution": "Some of these results are doubtful; see the notes after them.", "structure": {"cell": {"a": 6.579, "b": 10.613, "c": 6.193, "beta": 93.37}, "sites": [["Na", "2a", 0, 0, 0], ["Cu", "2b", 0, 0.3277, 0.5], ["Sc", "2b", 0, 0.6706, 0.5], ["Cl", "4c", 0.1309, 0.4857, 0.7274], ["Cl", "4c", 0.1704, 0.8147, 0.7509], ["Cl", "4c", 0.1763, 0.1745, 0.7053]], "relaxed_in": "r²SCAN+U (U = 3 eV on Cu)", "starting_structure": "a calculated one from the Alexandria database"}, "values": {"magnetic_order": "antiferromagnetic", "kind_of_order_is_decided_in_this_method": false, "net_moment_μB_per_formula_unit": 0.0, "site_moments_μB": {"Cu": [0.62, -0.62], "Cl1": [0.08, -0.08], "Cl3": [0.07, -0.07]}, "list_of_orders": [{"order": "the ground state's order (spins opposed in all of the Cu–Cu pairs at 6.19 Å and none at 6.24 Å)", "energy_meV_per_magnetic_atom": -0.5}, {"order": "spins opposed in all of the Cu–Cu pairs at 6.19 Å and half at 6.24 Å", "energy_meV_per_magnetic_atom": -0.3}, {"order": "spins opposed in none of the Cu–Cu pairs at 6.19 Å and half at 6.24 Å", "energy_meV_per_magnetic_atom": -0.2}, {"order": "spins opposed in none of the Cu–Cu pairs at 6.19 Å and all at 6.24 Å", "energy_meV_per_magnetic_atom": -0.2}, {"order": "parallel spins", "energy_meV_per_magnetic_atom": 0}]}, "ground_state": {"method": "r²SCAN+U", "program": "dft", "energy_above_hull_meV_per_atom": 23}, "notes_on_the_results": {"notes": ["By their coarse meshes of k-points, the list's energies can be several meV off.", "The lowest orders that were compared lie within 1 meV per magnetic atom of each other, so in this method the crystal would order only below about 10 K, if at all, unless other pairs of spins couple more strongly.", "The crystal's relaxation began in space group P312 with 9 atoms in the primitive cell, and didn't keep that symmetry.", "The magnetic order is undecided, since the lowest states are too close to rank with confidence. One of them has a net moment of 1.0 μB per formula unit, and the values are for another. Spins are opposed in all of the Cu–Cu pairs at 6.19 Å and in none at 6.24 Å. The spins form alternating (001) layers, 6.2 Å apart. With its spins parallel, the net moment is 1.00 μB per formula unit, which counts the spin outside the spheres too.", "This is the lowest state found from seven collinear starts. The list's distances and energies, per Cu, are from rougher runs with fewer k-points, on the structure relaxed from parallel spins. With the full k-points, and relaxed only where that promised a gain, this state lies 0.5 meV per Cu below parallel spins. Relaxing this order promised next to no gain, so its structure is the one to which the parallel start relaxed. The gap depends on the order: in r²SCAN+U and on the same k-points, another state, with a net moment of 1.0 μB per formula unit, has a gap that is 0.12 eV narrower. The list leaves out further states, from +0.4 up.", "The electrons with a U may settle in several states, and this is the lowest that a search found in this cell. The orbitals with a U have less symmetry than the starting structure, and the atoms were free to follow. A run that starts from free atoms' orbitals, with high parallel spins, ends instead in a metal. That lies 26 meV per atom above the lowest state that a search of the orbitals finds, with both on a starting guess that a learned potential had relaxed and DFT hadn't."]}}